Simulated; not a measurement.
{"material": "amorphous In₇₁Zn₁₈Ga₁₁ oxide", "family": "amorphous oxide semiconductors", "design": {"base": "In", "second": "Ga", "second_percent": 11, "third": "Zn", "third_percent": 18, "fourth": null, "fourth_percent": 0}, "nominal_atomic_percent": {"Ga": 4.56, "In": 29.46, "O": 58.51, "Zn": 7.47}, "method": "One cell of this glass, which learned potentials quenched from the melt and DFT then relaxed. One cell's values scatter about the glass's. Springs kept the hot anions from pairing. So fast a quench leaves more disorder than a real glass has, and the composition may really crystallise or unmix. VASP then calculated the cells in r²SCAN+rVV10 at one k-point, without spin. A cell counts as relaxed if no force is over 0.15 eV/Å. A learned potential proposes how the ions follow a strain or a field, and directions in which it slides are pinned. That can leave one cell's modulus a fifth too high. The moduli are Voigt's averages, an upper bound. Neighbours are counted within 1.32 times the cation's usual distance to its three nearest anions, and their means are over the cations. The mean bond length averages each kind of bond's median. The formation energy is from the elements' crystals and molecules, whose runs had their own cutoff and k-meshes, with no correction. The electrons' responses are plain r²SCAN's. ε∞ is from our DFT code, by perturbation theory on a 3×3×3 mesh, with the cells as VASP had relaxed them. The ions' part of κ is VASP's, with Born charges from a finite field at one k-point. The spectrum is VASP's, of independent electrons on a 3×3×3 mesh, with the empty bands raised by HSE06's shift. Tauc's line is fitted where α is 30,000 to 200,000 per cm, and no gap is given where it ends well below the cells' lowest transitions. The index is at 633 nm, from our DFT code's ε∞, with that spectrum's dispersion.", "check_against_measurements": {"summary": "Against measurements on dense films and bulk glasses of oxides and oxynitrides, this method's mean error, and its root-mean-square error in a change, were: density 1% low and 5% (45 cases); Young's modulus 18% low and 21% (29 cases); index 1% high and 3% (34 cases); dielectric constant κ 3% low and 37% (76 cases); Tauc gap 13% low and 23% (31 cases, and 1 with no value). Over amorphous materials of all sorts, they were 1% high and 2% for 50 bond lengths, and 1% high and 13% for 53 coordination numbers. No formation energy or thermal conductivity was compared. Those cases had ε∞ from VASP's finite field at one k-point, so the index and κ with our DFT code's ε∞ haven't been compared with measurements.", "properties": {"density": {"bar": "met", "least_change_taken_as_resolved": "12%"}, "Young's modulus": {"bar": "missed, with an error in a change of 21% (23% among films), against a bar of 11% and 64% for predicting no change", "least_change_taken_as_resolved": "26%"}, "refractive index": {"bar": "missed, with an error in a change of 4.1% among films, against a bar of 3.5% and 19% for predicting no change", "least_change_taken_as_resolved": "7%"}, "dielectric constant κ": {"bar": "missed, with an error in a change of 37% (45% among films), against a bar of 15% and 90% for predicting no change", "least_change_taken_as_resolved": "57%"}, "mean bond length": {"bar": "missed, with an error in a change of 2.7% among films, against a bar of 2% and 22% for predicting no change", "least_change_taken_as_resolved": "4%"}, "mean coordination number": {"bar": "missed, with an error in a change of 13% (15% among films), against a bar of 10% and 69% for predicting no change", "least_change_taken_as_resolved": "17%"}}}, "atoms_in_the_cell": {"Ga": 4, "In": 30, "O": 59, "Zn": 8}, "density_g_per_cm3": 6.586, "youngs_modulus_gpa": 105.136, "mean_coordination": 5.333, "mean_bond_length_angstrom": 2.118, "formation_energy_ev_per_atom": -1.743, "static_dielectric_constant": 15.746, "refractive_index": 2.205, "bulk_modulus_gpa": 107.44, "shear_modulus_gpa": 39.32, "electronic_dielectric_constant": 4.517, "hse06_gap_between_levels_at_gamma_ev": 1.801, "failures": [], "structure_from_the_learned_potential": {"cubic_cell_side_angstrom": 10.953, "positions_angstrom": {"Ga": [[7.741, 2.136, 10.521], [0.837, 3.724, 9.055], [6.417, 3.754, 6.186], [10.833, 8.753, 5.229]], "In": [[7.257, 8.057, 10.088], [2.492, 10.688, 2.242], [7.411, 10.503, 1.779], [9.297, 1.797, 7.031], [10.545, 2.039, 1.007], [7.548, 5.062, 0.755], [2.039, 8.875, 10.399], [4.853, 3.671, 9.633], [4.775, 1.21, 4.417], [4.419, 6.419, 7.493], [5.115, 7.784, 1.591], [3.412, 3.161, 6.839], [7.562, 7.358, 6.928], [9.187, 4.85, 5.791], [1.894, 7.578, 2.401], [1.944, 1.072, 9.763], [4.977, 9.487, 7.321], [10.501, 5.528, 2.754], [5.007, 0.116, 10.668], [4.909, 8.584, 4.482], [10.194, 0.209, 3.728], [9.553, 10.284, 9.132], [4.004, 5.003, 4.116], [4.538, 2.88, 1.57], [2.621, 5.978, 10.224], [1.37, 6.194, 5.584], [1.304, 0.529, 6.434], [8.565, 8.029, 3.488], [8.707, 4.513, 8.947], [1.158, 2.754, 4.006]], "O": [[8.69, 6.179, 10.201], [8.522, 6.029, 2.411], [9.045, 3.318, 0.135], [6.858, 3.777, 9.985], [1.004, 5.985, 1.328], [6.514, 8.896, 5.889], [4.437, 10.493, 5.489], [3.198, 7.474, 0.64], [6.605, 1.207, 0.644], [0.057, 8.63, 9.828], [7.679, 3.88, 4.579], [10.477, 0.151, 7.489], [4.115, 1.03, 2.448], [0.927, 1.065, 2.606], [3.749, 4.543, 0.427], [8.492, 9.678, 10.904], [2.579, 1.875, 5.366], [5.891, 7.737, 8.35], [8.019, 3.612, 7.128], [0.982, 10.145, 4.77], [3.608, 4.898, 8.628], [0.826, 5.537, 9.222], [9.008, 1.386, 2.364], [0.606, 7.791, 6.624], [10.946, 0.414, 10.599], [4.062, 1.991, 10.54], [6.382, 3.773, 2.12], [4.992, 3.242, 5.02], [5.332, 2.845, 7.638], [1.211, 2.943, 10.739], [1.126, 9.242, 1.477], [0.085, 4.716, 4.838], [9.185, 9.567, 5.04], [5.886, 9.372, 0.42], [9.334, 9.657, 2.424], [3.05, 5.052, 6.069], [7.465, 1.126, 6.248], [10.846, 7.453, 3.818], [2.946, 10.628, 0.051], [6.059, 5.584, 6.473], [2.939, 3.627, 2.936], [2.914, 7.666, 8.887], [2.311, 10.513, 8.059], [6.633, 8.779, 2.978], [9.249, 6.049, 7.512], [6.727, 0.659, 3.632], [5.328, 6.486, 3.494], [10.249, 3.302, 8.227], [1.931, 2.453, 8.136], [0.152, 3.595, 2.363], [10.627, 1.742, 5.237], [3.642, 8.961, 2.85], [8.239, 6.63, 5.017], [2.542, 6.482, 3.949], [6.233, 6.614, 0.325], [8.186, 1.195, 9.007], [8.545, 8.54, 8.412], [3.745, 8.02, 6.295], [5.373, 10.904, 8.665]], "Zn": [[7.0, 5.519, 3.75], [10.314, 9.528, 0.723], [2.118, 8.682, 7.434], [7.556, 2.447, 3.174], [1.859, 4.182, 1.301], [10.23, 7.035, 9.023], [7.394, 10.507, 5.2], [6.509, 1.218, 7.878]]}}, "structure_relaxed_by_dft": {"cubic_cell_side_angstrom": 10.938, "positions_angstrom": {"Ga": [[7.737, 2.141, 10.509], [0.847, 3.718, 9.039], [6.415, 3.736, 6.173], [10.821, 8.739, 5.223]], "In": [[7.244, 8.056, 10.068], [2.48, 10.673, 2.261], [7.402, 10.496, 1.773], [9.29, 1.792, 7.012], [10.536, 2.043, 0.999], [7.553, 5.065, 0.745], [2.04, 8.872, 10.392], [4.85, 3.671, 9.617], [4.784, 1.192, 4.408], [4.406, 6.401, 7.488], [5.109, 7.785, 1.596], [3.418, 3.141, 6.824], [7.543, 7.358, 6.919], [9.168, 4.854, 5.767], [1.895, 7.561, 2.393], [1.958, 1.075, 9.761], [4.908, 9.475, 7.329], [10.499, 5.526, 2.748], [4.995, 0.122, 10.661], [4.898, 8.564, 4.491], [10.177, 0.215, 3.718], [9.549, 10.277, 9.123], [3.998, 4.985, 4.106], [4.54, 2.875, 1.568], [2.609, 5.969, 10.222], [1.377, 6.172, 5.598], [1.322, 0.529, 6.433], [8.55, 8.014, 3.478], [8.712, 4.517, 8.926], [1.153, 2.761, 4.006]], "O": [[8.679, 6.193, 10.178], [8.516, 6.025, 2.404], [9.044, 3.336, 0.135], [6.855, 3.784, 9.962], [1.004, 5.976, 1.291], [6.478, 8.894, 5.905], [4.392, 10.479, 5.492], [3.206, 7.468, 0.642], [6.579, 1.23, 0.651], [0.069, 8.629, 9.792], [7.675, 3.872, 4.563], [10.482, 0.147, 7.473], [4.114, 1.022, 2.442], [0.92, 1.069, 2.6], [3.759, 4.541, 0.43], [8.475, 9.673, 10.891], [2.57, 1.87, 5.353], [5.87, 7.72, 8.349], [8.021, 3.606, 7.118], [0.99, 10.133, 4.763], [3.581, 4.88, 8.617], [0.825, 5.539, 9.193], [8.987, 1.383, 2.338], [0.584, 7.763, 6.628], [0.001, 0.419, 10.574], [4.041, 1.99, 10.508], [6.381, 3.789, 2.12], [4.984, 3.225, 5.006], [5.331, 2.833, 7.632], [1.224, 2.943, 10.729], [1.121, 9.224, 1.478], [0.094, 4.7, 4.845], [9.165, 9.549, 5.038], [5.876, 9.368, 0.424], [9.32, 9.648, 2.426], [3.054, 5.034, 6.064], [7.452, 1.137, 6.228], [10.822, 7.443, 3.804], [2.945, 10.616, 0.075], [6.046, 5.568, 6.469], [2.936, 3.602, 2.931], [2.925, 7.655, 8.885], [2.354, 10.489, 8.05], [6.62, 8.771, 2.985], [9.24, 6.05, 7.49], [6.725, 0.653, 3.62], [5.303, 6.484, 3.497], [10.243, 3.284, 8.215], [1.933, 2.431, 8.114], [0.139, 3.595, 2.362], [10.599, 1.74, 5.22], [3.621, 8.946, 2.866], [8.209, 6.627, 5.007], [2.494, 6.412, 3.918], [6.241, 6.619, 0.346], [8.195, 1.19, 8.996], [8.525, 8.555, 8.387], [3.705, 7.985, 6.277], [5.396, 10.867, 8.668]], "Zn": [[6.977, 5.504, 3.719], [10.299, 9.505, 0.724], [2.077, 8.656, 7.449], [7.553, 2.448, 3.169], [1.863, 4.173, 1.309], [10.216, 7.041, 8.982], [7.386, 10.481, 5.202], [6.509, 1.211, 7.872]]}}, "run_times": ["r²SCAN response to a field in our DFT code, 4 runs (99 to 101 atoms): 27 to 36 s each on one H100."]}